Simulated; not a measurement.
{"formula": "AlSbO3", "space_group": "R-3", "property": "electronic permittivity and Born charges", "method": {"name": "HSE06 perturbation theory, with the ions held, on the structure from r²SCAN+rVV10", "program": "dft", "known_error": "In our tests of HSE06 on 19 crystals without moments, the electronic permittivity was typically 2% from the measured one, and at worst 35% too low."}, "notes": ["The indices and the reflectance, at normal incidence, hold well below the gap and above the vibrations, and the polarisability is by Clausius and Mossotti's relation. A single permittivity is a mean over directions, and the single index and the reflectance follow from the mean electronic permittivity. The principal indices are listed lowest first, and the birefringence is their spread.", "Tensors have x along a and y in the plane of a and b, and a Born tensor is that of the atom at its site's listed position, with a row for each direction of the field.", "The structure's stability wasn't tested in HSE06.", "The values leave out spin–orbit coupling.", "The remaining notes are on the crystal's structure and ground state.", "The gap in r²SCAN+rVV10 is typically 20 to 30% too narrow, by our tests."], "caution": "The crystal's structure or ground state is in some doubt; see the notes after the results.", "values": {"electronic_permittivity": 3.54, "refractive_index": 1.88, "principal_refractive_indices": [1.831, 1.908, 1.908], "birefringence": 0.077, "reflectance_below_the_gap": 0.094, "electronic_polarisability_Å3_per_formula_unit": 7.61, "electronic_permittivity_tensor": [[3.64, 0, 0], [0, 3.64, 0], [0, 0, 3.35]], "born_charges_e": [{"site": "Al", "mean": 3.17, "tensor": [[3.33, 0.03, 0], [-0.03, 3.33, 0], [0, 0, 2.86]]}, {"site": "Sb", "mean": 2.95, "tensor": [[3.04, -0.01, 0], [0.01, 3.04, 0], [0, 0, 2.75]]}, {"site": "O", "mean": -2.04, "tensor": [[-1.87, 0.46, -0.54], [0.47, -2.38, 1.05], [-0.29, 0.58, -1.87]]}]}, "structure": {"cell": {"a": 4.869, "c": 20.296}, "sites": [["Al", "6c", 0, 0, 0.1667], ["Sb", "6c", 0, 0, 0.4013], ["O", "18f", 0.0003, 0.3528, 0.5511]], "relaxed_in": "r²SCAN+rVV10", "starting_structure": "a calculated one from the Alexandria database"}, "ground_state": {"method": "r²SCAN+rVV10", "program": "dft", "energy_above_hull_meV_per_atom": 1, "magnetic_order": "none"}, "notes_on_the_results": {"notes": ["The remaining notes are on the crystal's structure and ground state.", "Learned potentials relaxed some other structures of this formula and put them higher, and DFT didn't calculate them, so one may still be lower."]}, "run_times": {"this_property": ["HSE06 single point (10 atoms, 25 k-points): 6 s on 16 vCPUs (AMD EPYC).", "HSE06 DFPT permittivity and Born charges with their ground state (10 atoms, 25 k-points, further k-points of its own for the field's response): 22 s on 16 vCPUs (AMD EPYC).", "Together these used 7.5 vCPU-minutes."]}}